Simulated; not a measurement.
{"formula": "MgFe2O4", "space_group": "Imma", "property": "a magnetic insulator's quasiparticle gap, and each spin's band edges", "method": {"name": "spin-polarised G₀W₀, starting from the crystal as relaxed in r²SCAN+U (U = 2.5 eV on Fe)", "program": "VASP 6.6.1", "settings": {"start": "HSE06"}, "as_run": ["G₀W₀ from HSE06, by VASP, on its structure and magnetic order from r²SCAN+U, with the screening's full dependence on frequency and without spin–orbit coupling or phonons. The d orbitals of Fe are filled as in the ground state, but neither HSE06 nor G₀W₀ has a U.", "The shifts are those of like states in PBEsol+U, at the edges' k-points and others near them in energy. They are found in a fixed potential, so any reordering of the d orbitals is left out."], "by_quantity": ["band gap, least direct gap: G₀W₀ from HSE06", "band gap: G₀W₀ from HSE06 with spin–orbit coupling"], "spin_orbit_shift_from": {"band gap": "PBEsol+U"}, "in_general": "One step of many-body perturbation theory corrects each spin's band edges, in the ground state's magnetic order. Multiplets and phonons are left out, as is spin–orbit coupling unless named. Against 15 magnets' measured, mostly optical gaps, G₀W₀ from r²SCAN missed by 0.35 eV on average. From HSE06 it was near for Mn²⁺, and otherwise 0.8–1.8 eV too wide. In one more, nearly gapless in r²SCAN, both were far too narrow. VASP calculates every self-energy. Our own scripts extrapolate its results in mesh and basis, carry the basis's effect from state to state by a fit, interpolate between k-points, and add spin–orbit shifts from r²SCAN+U, or else PBEsol+U.", "caveats": ["In tests on several magnets, a second GW code with other pseudopotentials gave gaps up to 0.6 eV wider or narrower, which the stated numerical error doesn't cover.", "The real crystal is a cubic spinel that is mostly inverse, with Mg and Fe mixed on the octahedral sites. This is an ordered model of the wholly inverse one, in Imma, whose a and b axes lie at 45° to the cube's."]}, "notes": ["G₀W₀ from HSE06, by VASP, on its structure and magnetic order from r²SCAN+U, with the screening's full dependence on frequency and without spin–orbit coupling or phonons. The d orbitals of Fe are filled as in the ground state, but neither HSE06 nor G₀W₀ has a U."], "caution": "Some of these results are doubtful; see the notes after them.", "structure": {"cell": {"a": 5.928, "b": 5.93, "c": 8.367}, "sites": [["Mg", "4a", 0, 0, 0], ["Fe", "4c", 0.25, 0.25, 0.25], ["Fe", "4e", 0, 0.25, 0.6194], ["O", "8h", 0, 0.0133, 0.2483], ["O", "8i", 0.2406, 0.25, 0.0117]], "relaxed_in": "r²SCAN+U (U = 2.5 eV on Fe)", "starting_structure": "a guess, made by putting its elements into the structure of NiFe2O4 from the Materials Project"}, "values": {"band_gap_by_G₀W₀_from_HSE06_in_eV": 3.63, "least_direct_gap_within_one_spin_by_G₀W₀_from_HSE06_in_eV": 4.12, "splitting_of_the_conduction_edge_between_the_spins_by_G₀W₀_from_HSE06_in_eV": 0.81, "splitting_of_the_valence_edge_between_the_spins_by_G₀W₀_from_HSE06_in_eV": 0.48, "edges_in_opposite_spins_by_G₀W₀_from_HSE06": true, "band_gap_of_the_HSE06_run_from_which_G₀W₀_starts_in_eV": 2.7, "margin_from_the_conduction_edge_up_to_the_lowest_empty_d_level_by_G₀W₀_from_HSE06_in_eV": 0, "band_gap_by_G₀W₀_from_HSE06_with_spin–orbit_coupling_in_eV": 3.63, "splitting_of_the_conduction_edge_between_the_spins_by_G₀W₀_from_HSE06_with_spin–orbit_coupling_in_eV": 0.81, "margin_from_the_conduction_edge_up_to_the_lowest_empty_d_level_by_G₀W₀_from_HSE06_with_spin–orbit_coupling_in_eV": 0}, "notes_on_the_results": {"notes": ["Band gap by G₀W₀: 3.63 eV, from the top of the valence bands at Γ in the spin of the positive moments to the bottom of the conduction bands at Γ in the other. The least direct gap within one spin is 4.12 eV, at Γ.", "The valence top of the spin of the positive moments lies 0.48 eV above the other spin's, and the conduction bottom of the spin of the negative moments lies 0.81 eV below the other spin's. In r²SCAN+U the two bottoms lie 0.62 eV apart, and in HSE06 they lie 0.82 eV apart.", "By their charge within the atoms' spheres, at the nearest k-points that were calculated, the states at the top are 63% O p and 23% Fe d, and those at the bottom 80% Fe d. Those at the other spin's bottom are 82% Fe d. In these runs HSE06's own gap is 2.70 eV. The electrons' permittivity ε∞, in the RPA on HSE06's orbitals, is 4.0 on the finest mesh. The quasiparticles' weights Z are 0.76 at the top and 0.72 at the bottom.", "Convergence: meshes of 4 and 8 k-points, with the screening and the empty bands cut off at 100 eV, put the two edge states 3.76 eV apart. Extrapolating the mesh changes that by 0.00 eV, and extrapolating the basis by −0.12 eV. These steps are numerical, and only their sum is G₀W₀'s gap. The basis's effect was found by G₀W₀ from r²SCAN+U on a coarse mesh, with cutoffs of up to 370 eV, and carried to these states by a fit on their orbitals. The gap's numerical error is about ±0.13 eV, mostly from the basis. The error of the conduction bottoms' distance is about ±0.13 eV.", "With spin–orbit coupling and the spins along c, the gap is 3.63 eV and the two spins' conduction bottoms lie 0.81 eV apart. The shifts are those of like states in PBEsol+U, at the edges' k-points and others near them in energy. They are found in a fixed potential, so any reordering of the d orbitals is left out. Self-consistent r²SCAN+U was tried first, but didn't finish, or didn't reach this state or find its like levels."], "on_the_method": {"caveats": ["The gap's numerical error is about ±0.13 eV, mostly from the basis.", "The error of the conduction bottoms' distance is about ±0.13 eV."], "uncertainty_of_the_calculation": {"band gap": "0.13 eV"}}}, "run_times": {"this_calculation": ["VASP, G₀W₀@HSE06 quasiparticle energies with ground states in r²SCAN+U and HSE06, 2 runs (14 atoms, 400 bands, 100 eV screening cutoff, spin-polarised): 12 min (4 k-points) and 32 min (2×2×2 k-mesh) on 16 vCPUs (Intel Xeon).", "VASP, G₀W₀@r²SCAN+U quasiparticle energies with their ground state (14 atoms, 4 k-points, 400 bands, 100 eV screening cutoff, spin-polarised): 3.4 min on 16 vCPUs (Intel Xeon).", "VASP, G₀W₀@r²SCAN+U quasiparticle energies with their ground state, 2 runs (14 atoms, 4 k-points, spin-polarised): 22 min (1,472 bands, 260 eV screening cutoff) and 72 min (2,432 bands, 370 eV screening cutoff) on 32 vCPUs (AMD EPYC).", "VASP, r²SCAN+U band energies with and without spin–orbit coupling, including their ground state, with its SCF unconverged (14 atoms, 4 k-points, spin-polarised): 24 min on 16 vCPUs (AMD EPYC).", "VASP, PBEsol+U band energies with and without spin–orbit coupling, including ground states in r²SCAN+U and PBEsol+U (14 atoms, 4 k-points, spin-polarised): 2.5 min on 16 vCPUs (Intel Xeon).", "Together these used 70 vCPU-hours."]}}